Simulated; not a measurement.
{"formula": "CuInS2", "space_group": "I-42d", "property": "Seebeck coefficient against doping and temperature", "of": {"carriers": "electrons"}, "method": {"name": "Boltzmann equation at a constant relaxation time, on r²SCAN's bands with spin–orbit coupling", "program": "The DFT code and BoltzTraP2 26.3.1", "known_error": "In our tests on 18 doped crystals with gaps under 1 eV in r²SCAN, it missed 76 measured coefficients by 24 μV/K in the median, and nine in ten by under 100."}, "notes": ["BoltzTraP2 interpolated the bands from 153 k-points that symmetry leaves distinct, and misses further points near the edges by about 1 meV.", "The undoped values hang on the gap, and the coefficient above all on the assumption that electrons and holes have the same relaxation time. At 300 K they hold only for a perfect crystal, since a real one's defects can outnumber so few carriers.", "Each mass is that of one parabolic band with as many electrons and the same conductivity or Seebeck coefficient. Those are of the electrons alone, and count the undoped crystal's own among them.", "The values without an axis are for grains of all orientations side by side.", "While one sign of carrier conducts, the coefficient depends on how the relaxation time changes with energy, and not on its length. The second set of values has scattering in proportion to the density of states, which in doped crystals missed measurements by more, nearly always falling short, and sometimes had the wrong sign.", "The highest power factor is sought among the dopings of 10¹⁷ to 10²¹ per cm³ that give the coefficient the carriers' own sign, and leave the Fermi level within 0.5 eV of the gap.", "Doping only moves the Fermi level in the static crystal's bands, which is crude at 10²¹ per cm³. Phonon drag and polarons are left out, and whether the crystal can be so doped or so heated isn't calculated.", "The remaining notes are on the crystal's structure and ground state.", "r²SCAN puts Cu's and Ag's filled d levels too high, so such a compound's gap is typically 0.6 to 1.1 eV too narrow, and can close."], "caution": "Some of these results are doubtful; see the notes after them.", "values": {"net_doping_per_cm3": [1e+18, 1e+19, 1e+20, 1e+21], "seebeck_coefficient_microvolt_per_K": {"300 K": [-191, -68, -25, null], "600 K": [-231, -129, -50, null], "900 K": [-146, -156, -74, null]}, "seebeck_coefficient_with_scattering_by_density_of_states_microvolt_per_K": {"300 K": [-130, -23, 0, null], "600 K": [-188, -60, -2, null], "900 K": [-141, -90, -7, null]}, "seebeck_coefficient_by_axis_microvolt_per_K": {"a": {"300 K": [-191, -68, -25, null], "600 K": [-233, -129, -50, null], "900 K": [-150, -158, -74, null]}, "c": {"300 K": [-191, -67, -25, null], "600 K": [-228, -128, -49, null], "900 K": [-137, -154, -74, null]}}, "conductivity_over_relaxation_time_1e18_per_ohm_m_s": {"300 K": [0.27, 2.0, 11, null], "600 K": [0.31, 1.8, 10, null], "900 K": [1.0, 1.9, 10, null]}, "conductivity_over_relaxation_time_by_axis_1e18_per_ohm_m_s": {"a": {"300 K": [0.27, 2.1, 11, null], "600 K": [0.32, 1.9, 11, null], "900 K": [1.0, 1.9, 10, null]}, "c": {"300 K": [0.25, 1.9, 10, null], "600 K": [0.3, 1.7, 9.8, null], "900 K": [0.96, 1.8, 9.5, null]}}, "undoped_seebeck_coefficient_microvolt_per_K": {"300 K": -460, "600 K": -210, "900 K": -137}, "undoped_seebeck_coefficient_with_scattering_by_density_of_states_microvolt_per_K": {"300 K": -522, "600 K": -234, "900 K": -148}, "undoped_seebeck_coefficient_by_axis_microvolt_per_K": {"a": {"300 K": -466, "600 K": -214, "900 K": -142}, "c": {"300 K": -445, "600 K": -201, "900 K": -127}}, "undoped_conductivity_over_relaxation_time_1e18_per_ohm_m_s": {"300 K": 0.0025, "600 K": 0.19, "900 K": 0.95}, "undoped_conductivity_over_relaxation_time_by_axis_1e18_per_ohm_m_s": {"a": {"300 K": 0.0025, "600 K": 0.19, "900 K": 0.97}, "c": {"300 K": 0.0024, "600 K": 0.18, "900 K": 0.9}}, "undoped_carriers_of_each_sign_per_cm3": {"300 K": 8000000000000000.0, "600 K": 7.8e+17, "900 K": 4.8e+18}, "fermi_level_above_the_conduction_band_bottom_eV": {"300 K": [0.02, 0.15, 0.47, null], "600 K": [-0.02, 0.13, 0.46, null], "900 K": [0.03, 0.11, 0.44, null]}, "conductivity_mass_in_electron_masses": {"300 K": [0.11, 0.14, 0.26, null], "600 K": [0.13, 0.15, 0.27, null], "900 K": [0.16, 0.18, 0.28, null]}, "seebeck_mass_in_electron_masses": {"300 K": [0.089, 0.11, 0.18, null], "600 K": [0.1, 0.12, 0.18, null], "900 K": [0.12, 0.13, 0.18, null]}, "highest_power_factor_over_relaxation_time_1e10_W_per_m_K2_s": {"300 K": 1.1, "600 K": 3.0, "900 K": 5.8}, "doping_at_that_power_factor_per_cm3": {"300 K": 3e+18, "600 K": 1e+19, "900 K": 4e+19}, "seebeck_coefficient_at_that_power_factor_microvolt_per_K": {"300 K": -130, "600 K": -121, "900 K": -103}, "gap_of_these_bands_eV": 0.33}, "structure": {"cell": {"a": 5.522, "c": 11.131}, "sites": [["Cu", "4a", 0, 0, 0], ["In", "4b", 0, 0, 0.5], ["S", "8d", 0.2217, 0.25, 0.125]], "relaxed_in": "r²SCAN", "starting_structure": "a measured one from the Crystallography Open Database"}, "ground_state": {"method": "r²SCAN", "program": "dft", "energy_above_hull_meV_per_atom": 0, "magnetic_order": "none"}, "notes_on_the_results": {"notes": ["The undoped crystal's own electrons and holes change the coefficient by 10 μV/K or more up to 10¹⁸ per cm³ at 600 K and up to 10¹⁹ at 900 K, and the second set's often at heavier doping and lower temperature too. Those values hang on the gap, and on giving electrons and holes the same relaxation time. r²SCAN usually makes a gap too narrow. HSE06 gives these bands a gap of 1.19 eV.", "The bands have a gap of 0.33 eV, against a gap of 0.36 eV without spin–orbit coupling.", "Within 0.3 eV of their bottom, the conduction bands have minima at Γ (one valley).", "A null Seebeck coefficient at one doping is where the Fermi level would lie over 0.5 eV beyond the gap, which wasn't calculated."]}, "run_times": {"this_property": ["r²SCAN+SOC single point with band energies, 4 runs (8 atoms, 147 k-points): from 10 s (bands at 12 k-points) to 19 s (bands at 63 k-points) on 16 vCPUs (AMD EPYC), summing to 62 s.", "BoltzTraP2, band interpolation and Boltzmann transport (8 atoms, 12 bands, 153 irreducible k-points): 9 s on 4 vCPUs (AMD EPYC).", "BoltzTraP2, band interpolation and search for valleys (8 atoms, 12 bands, 153 irreducible k-points): 10 s on 4 vCPUs (AMD EPYC).", "Together these used 18 vCPU-minutes."]}}